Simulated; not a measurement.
{"formula": "LaCoRu", "space_group": "Imma", "property": "band gap", "method": {"name": "HSE06, without phonons or spin–orbit coupling", "program": "dft", "known_error": "In our tests HSE06 closed several narrow gaps, of up to 0.3 eV, and an optical one of 0.75 eV. A zero can also be false where the real crystal has a lower symmetry."}, "notes": ["The remaining notes are on the crystal's structure and ground state.", "r²SCAN puts the magnetic metals Cr, Fe and Co too low in energy beside many of their compounds, so one that has been made can seem unstable, most of all where that element is among its competing phases.", "r²SCAN can give a metal moments that are too large, or that the real one lacks, and can choose the wrong order."], "caution": "The crystal's structure or ground state is in some doubt; see the notes after the results.", "structure": {"cell": {"a": 5.518, "b": 5.816, "c": 6.825}, "sites": [["La", "4e", 0, 0.25, 0.6141], ["Co", "4a", 0, 0, 0], ["Ru", "4c", 0.25, 0.25, 0.25]], "relaxed_in": "r²SCAN", "starting_structure": "a calculated one from the Alexandria database"}, "values": {"band_gap_eV": 0.0}, "ground_state": {"method": "r²SCAN", "program": "dft", "energy_above_hull_meV_per_atom": 74, "band_gap_eV": 0.0, "magnetic_order": "ferromagnetic"}, "notes_on_the_results": {"notes": ["Neither spin has a gap at the Fermi level in HSE06.", "The remaining notes are on the crystal's structure and ground state.", "The crystal's relaxation moved far from the starting structure."]}, "run_times": {"this_property": ["HSE06 single point with band energies (6 atoms, 5×5×5 k-mesh, bands at 12 k-points, spin-polarised): 38 s on 16 vCPUs (AMD EPYC).", "HSE06 single point (6 atoms, 5×5×5 k-mesh, spin-polarised): 35 s on 16 vCPUs (AMD EPYC).", "Together these used 19 vCPU-minutes."]}}